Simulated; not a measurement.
{"formula": "NbOI3", "space_group": "C2", "property": "quasiparticle band gap", "method": {"name": "G₀W₀ from r²SCAN, without phonons or spin–orbit coupling, but for the values that name the coupling", "program": "dft", "known_error": "In our tests on 47 oxides of early transition metals, G₀W₀ from r²SCAN was nearly always too wide: by 0.3 eV on average against ten band gaps, and by 1.2 against 37 edges of absorption. With Ti, V or Cr that is probably partly because our basis is incomplete."}, "notes": ["For the gap with spin–orbit coupling, each band edge is moved as the coupling moves it in r²SCAN.", "Excitons absorb light below this gap: by some tens of meV in a covalent semiconductor, by up to several tenths of an eV in an oxide, and by 1 to 4 eV where molecular ions or separate groups, such as NO₂⁻ or VO₄³⁻, hold them.", "The DFT code gives the quasiparticle levels, and our own scripts extrapolate them in plane waves and k-points and interpolate them onto a denser mesh of k-points.", "Coordinates of k are in the reciprocal axes of the conventional cell."], "values": {"band_gap_eV": 1.98, "gap_type": "indirect, but nearly direct", "valence_top_at": "zone-boundary point k = (1, 0, −0.5)", "conduction_bottom_at": "zone-boundary point k = (1, 0, 0)", "least_direct_gap_eV": 2.02, "least_direct_gap_at": "zone-boundary point k = (1, 0, 0)", "numerical_error_eV": 0.06, "quasiparticle_weight_at_valence_top": 0.74, "quasiparticle_weight_at_conduction_bottom": 0.71, "gap_between_the_same_states_in_r²SCAN_eV": 1.01, "gap_between_the_same_states_with_bare_exchange_eV": 8.3, "band_gap_with_spin_orbit_eV": 1.9, "valence_top_with_spin_orbit_at": "near k = (0.17, 0, −0.04)", "least_direct_gap_with_spin_orbit_eV": 1.95}, "structure": {"cell": {"a": 14.592, "b": 3.929, "c": 12.611, "beta": 120.01}, "sites": [["Nb", "4c", 0.1238, 0, 0.1963], ["O", "4c", 0.1176, 0.5421, 0.1869], ["I", "4c", 0.1048, 0.0567, 0.9548], ["I", "4c", 0.1082, 0.0491, 0.3974], ["I", "4c", 0.1671, 0.5501, 0.7093]], "relaxed_in": "r²SCAN+rVV10", "starting_structure": "a calculated one from the Materials Project"}, "ground_state": {"method": "r²SCAN+rVV10", "program": "dft", "energy_above_hull_meV_per_atom": 1, "band_gap_eV": 1.0, "band_gap_with_spin_orbit_eV": 0.94, "magnetic_order": "none"}, "notes_on_the_results": {"notes": ["G₀W₀ starts from r²SCAN without rVV10, whose gap on this structure is 1.00 eV.", "At their nearest, the two edges' k-points lie 0.29 Å⁻¹ apart.", "Other k-points, in another valley or along a flat band, lie so near an edge in energy that whether the gap is direct is too close to tell. Taken at face value, the valence band is 0.01 eV lower at Γ than at the zone-boundary point k = (1, 0, −0.5), and the conduction band is 0.01 eV higher at a point near k = (0.33, 0, 0.17) than at the zone-boundary point k = (1, 0, 0).", "On 24 k-points, with the screening and the empty bands cut off at 100 eV, G₀W₀'s gap is an unconverged 2.03 eV. Extrapolating the mesh, from 12 and 24 points, changes that by +0.02 eV. Extrapolating the basis, by runs with harder PAW files and cutoffs of up to 260 eV on a coarser mesh, and by a remainder that is fitted to higher cutoffs in small cells, changes it by −0.06 eV. The numerical error is about ±0.06 eV, mostly from the basis."]}, "run_times": {"this_property": ["G₀W₀@r²SCAN quasiparticle energies with their ground state, 4 runs (10 atoms): from 14 s (3 k-points, 781 bands, 100 eV screening cutoff) to 82 s (3 k-points, 1,577 bands, 165 eV screening cutoff) on 4 vCPUs (AMD EPYC), summing to 2.9 min.", "G₀W₀@r²SCAN quasiparticle energies with their ground state, 2 runs (10 atoms): 67 s (24 k-points, 781 bands, 100 eV screening cutoff) and 2.9 min (3 k-points, 3,050 bands, 260 eV screening cutoff) on 16 vCPUs (Intel Xeon).", "r²SCAN+rVV10 single point with band energies (10 atoms, 108 k-points, bands at 6 k-points): 11 s on 16 vCPUs (Intel Xeon).", "r²SCAN+rVV10 single point with band energies (10 atoms, 108 k-points, bands at 3 k-points): 13 s on 4 vCPUs (AMD EPYC).", "r²SCAN single point, 2 runs (10 atoms): 9 s (36 k-points) and 31 s (135 k-points) on 4 vCPUs (AMD EPYC).", "r²SCAN single point with band energies (10 atoms, 36 k-points, bands at 100 k-points): 16 s on 16 vCPUs (AMD EPYC).", "r²SCAN single point with band energies (10 atoms, 36 k-points, bands at 45 k-points): 26 s on 4 vCPUs (AMD EPYC).", "r²SCAN+SOC single point with band energies (10 atoms, 36 k-points, with a search for the band edges over many further k-points): 23 s on 16 vCPUs (Intel Xeon).", "r²SCAN single point with band energies (10 atoms, 36 k-points, bands at 3 k-points): 7 s on 4 vCPUs (AMD EPYC).", "Together these used 94 vCPU-minutes."]}}